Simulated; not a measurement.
{"formula": "CuMnGaSe3", "space_group": "Cm", "property": "lattice thermal conductivity", "of": {"temperature_K": 300}, "method": {"name": "the phonons' Boltzmann equation with three-phonon, four-phonon and isotope scattering but none by spins, and wave-like tunnelling between branches, on forces from r²SCAN", "program": "The DFT code, phono3py 4.13 and FourPhonon 1.3, with our own scripts for the force constants", "known_error": "In our test of r²SCAN near 300 K on 44 crystals that are bonded in three dimensions, it lay typically 13% above single crystals' measured values and 50% above polycrystals', and one in ten was off by a factor of 2. None of those was a metal or a magnet, or held hydrogen."}, "notes": ["The crystal is taken as perfectly ordered, and any mixing of its elements on one kind of site, as in a solid solution, would usually lower the conductivity, and greatly if their masses differ widely.", "The conductivity is a mean over directions, for the perfect lattice as it is at 0 K, whether or not that survives to this temperature.", "The strongest bonds set the cubic forces' share, which says little of a loosely held atom.", "The carriers' medians are weighted by the heat that each mode carries, and that of the free path needn't be the product of the other two. These medians follow whichever modes still carry the heat, so more scattering can raise them.", "Branches are counted from the lowest at each wavevector.", "The phonons' mesh has 2,210 wavevectors, and a listed mode's share of the heat is that of all its equivalent wavevectors together. The modes nearest Γ also stand for the longer waves that the mesh misses, so their shares, and those of the lowest frequencies, depend on the mesh. The four-phonon rates are sampled at random, so the lifetime and share of a mode that is scattered mostly that way can be far off.", "Tunnelling between branches is in the conductivity, and is left out of the shares of the heat and of the medians.", "An element's sites are numbered in the order in which the structure lists them.", "The heat capacity and the diffusivity too are the vibrations' alone.", "Wavevectors q are in the reciprocal axes of the conventional cell.", "The remaining notes are on the crystal's structure and ground state.", "r²SCAN can choose the wrong magnetic order, or give one to a crystal that really has none."], "caution": "Some of these results are doubtful; see the notes after them.", "values": {"conductivity_W_per_m_K": 5.5, "conductivity_by_axis_W_per_m_K": {"a": 5.0, "b": 6.1, "c": 5.2}, "principal_conductivities_W_per_m_K": [5.0, 5.4, 6.1], "isotopically_pure_conductivity_W_per_m_K": 5.5, "conductivity_in_100_nm_grains_W_per_m_K": 2.8, "conductivity_by_axis_within_one_100_nm_grain_W_per_m_K": {"a": 2.4, "b": 3.4, "c": 2.4}, "frequency_below_which_heat_is_carried_in_100_nm_grains_cm-1": {"50%": 46, "90%": 105}, "percent_of_heat_by_the_lowest_three_branches_in_100_nm_grains": 67, "lattice_thermal_diffusivity_mm2_per_s": 3.2, "isochoric_heat_capacity_MJ_per_m3_K": 1.72, "heat_carriers": {"median_free_path_nm": 96, "median_speed_km_per_s": 2.1, "median_lifetime_ps": 41, "percent_of_heat_capacity_that_carries_half_the_heat": 0.59}, "frequency_below_which_heat_is_carried_cm-1": {"50%": 31, "90%": 81}, "percent_of_heat_by_frequency_cm-1": {"0 to 20": 25, "20 to 40": 38, "40 to 60": 19, "60 to 80": 8, "80 to 100": 4, "100 to 120": 2, "over 120": 3}, "percent_of_heat_by_branch": {"1": 32, "2": 31, "3": 20, "4": 5, "5": 2, "6": 3, "7 to 18": 8}, "modes_that_carry_the_most_heat": [{"branch": 2, "at": "q = (0, 0, 1/13)", "equivalent_wavevectors": 2, "frequency_cm-1": 12, "speed_km_per_s": 2.4, "lifetime_ps": 520, "percent_of_heat": 2.6}, {"branch": 2, "at": "q = (0, 1/17, 0)", "equivalent_wavevectors": 2, "frequency_cm-1": 12, "speed_km_per_s": 2.4, "lifetime_ps": 430, "percent_of_heat": 2.4}, {"branch": 3, "at": "q = (0, 0, 1/13)", "equivalent_wavevectors": 2, "frequency_cm-1": 21, "speed_km_per_s": 4.3, "lifetime_ps": 130, "percent_of_heat": 2.2}, {"branch": 3, "at": "q = (1/5, 0, 0)", "equivalent_wavevectors": 2, "frequency_cm-1": 24, "speed_km_per_s": 4.3, "lifetime_ps": 100, "percent_of_heat": 1.8}, {"branch": 1, "at": "q = (0, 0, 1/13)", "equivalent_wavevectors": 2, "frequency_cm-1": 10, "speed_km_per_s": 2.3, "lifetime_ps": 390, "percent_of_heat": 1.8}, {"branch": 3, "at": "q = (0, 1/17, 0)", "equivalent_wavevectors": 2, "frequency_cm-1": 21, "speed_km_per_s": 4.2, "lifetime_ps": 100, "percent_of_heat": 1.7}, {"branch": 3, "at": "q = (1/5, 0, −1/13)", "equivalent_wavevectors": 2, "frequency_cm-1": 25, "speed_km_per_s": 4.3, "lifetime_ps": 94, "percent_of_heat": 1.7}, {"branch": 2, "at": "q = (1/5, 1/17, 0)", "equivalent_wavevectors": 4, "frequency_cm-1": 18, "speed_km_per_s": 2.4, "lifetime_ps": 160, "percent_of_heat": 1.4}], "heat_capacity_weighted_anharmonic_linewidth_percent_of_frequency": 2.2, "cubic_forces_at_classical_thermal_displacements_percent_of_harmonic": 22, "four_phonon_percent_of_heat_carrying_phonons_scattering": 17, "tunnelling_percent_of_conductivity": 2}, "structure": {"cell": {"a": 13.312, "b": 3.984, "c": 5.724, "beta": 115.42}, "sites": [["Cu", "2a", 0, 0, 0], ["Mn", "2a", 0.3331, 0, 0.3249], ["Ga", "2a", 0.6611, 0, 0.6381], ["Se", "2a", 0.1585, 0, 0.8938], ["Se", "2a", 0.5013, 0, 0.2332], ["Se", "2a", 0.8334, 0, 0.5933]], "relaxed_in": "r²SCAN", "starting_structure": "a calculated one, made by putting other elements into a structure from the Materials Project or the Crystallography Open Database and relaxing it with the learned potential PET-OMat"}, "ground_state": {"method": "r²SCAN", "program": "dft", "energy_above_hull_meV_per_atom": 22, "magnetic_order": "antiferromagnetic"}, "notes_on_the_results": {"notes": ["The force constants were fitted to the forces in 118 randomly displaced supercells, without the long-range forces of Born charges, which couldn't be calculated.", "The direction of the lowest principal value lies 22° from a.", "The forces are those of the antiferromagnetic state that was calculated, at 0 K. Its spins then have less symmetry than the crystal, so the fit averages the force constants over their domains, and misses the harmonic forces by 0.9%. Heat that the spins carry is left out, and so is their scattering of phonons. That scattering would lower the lattice's part, above all where the spins are disordered. In our test at 300 K, MnF₂, MnO and MnTe, and NiO and Fe₂O₃ with a U, came out at 0.7 to 1.4 times their measured conductivities, but Cr₂O₃ at 3.4 times.", "The conductivity would be 21% higher without four-phonon scattering, and 1% lower in the relaxation-time approximation.", "Our own correction for the longest sound waves, which phono3py's mesh samples poorly, gives 13% of the conductivity.", "The grains' walls are taken to scatter every phonon. The conductivity in grains includes 0.09 W/(m K) of tunnelling, which was calculated again with the walls' scattering added to the modes' widths. The values by axis within one grain include tunnelling.", "By the fitted force constants, the lowest optical mode at Γ is 55 cm⁻¹, moving the atoms mostly along b, with 47% of its kinetic energy on Se (25% on Se2 and 22% on Se3), 33% on Cu and 19% on Mn; and the lowest mode of the waves that double the cell, at the zone-boundary point q = (1, 0, 0), is 35 cm⁻¹, moving the atoms mostly along b, with 52% of its kinetic energy on Se (21% on Se2 and 20% on Se1), 21% on Cu and 18% on Ga. Under 40 cm⁻¹ the fit can be off by tens of cm⁻¹, and can hide a weak instability. A mode can be low because its atoms are heavy, so these shares needn't show which atom is held most loosely.", "A separate calculation of its harmonic spectrum, by frozen waves, found no imaginary mode at its own wavevectors.", "The remaining notes are on the crystal's structure and ground state.", "Without a U, the gap in r²SCAN of a compound with moments on an open d shell can be several times too narrow."]}, "run_times": {"this_property": ["Drawing of randomly displaced supercells: 2 s on 4 vCPUs (Intel Xeon).", "r²SCAN single point, 122 runs (spin-polarised): from 14 s (36 atoms, 6 k-points) to 82 s (60 atoms, 12 k-points) on 16 vCPUs, summing to 74 min.", "PBEsol+U single point, 4 runs (12 atoms, spin-polarised): from 11 s (24 k-points, light settings) to 26 s (48 k-points) on 4 vCPUs (AMD EPYC), summing to 78 s.", "PBEsol+U single point, 2 runs (12 atoms, spin-polarised): 22 s (160 k-points) and 26 s (192 k-points) on 16 vCPUs (AMD EPYC).", "PBEsol+U search for the lowest filling of the orbitals, 2 runs (12 atoms, 12 k-points, spin-polarised, light settings): 11 to 22 s each on 4 vCPUs (AMD EPYC).", "PBEsol+U relaxation (12 atoms, 80 k-points, spin-polarised, 6 steps): 39 s on 16 vCPUs (AMD EPYC).", "PBEsol+U single point with band energies, 2 runs (12 atoms, 160 k-points, spin-polarised): 22 s (bands at 14 k-points) and 58 s (bands at 245 k-points) on 16 vCPUs (AMD EPYC).", "phono3py and FourPhonon, phonon Boltzmann transport with three-phonon scattering and randomly sampled four-phonon processes, after a fit of force constants to given forces (6 atoms, 2,210 three-phonon q-points): 21 min on 16 vCPUs (AMD EPYC).", "Together these used 26 vCPU-hours."]}}